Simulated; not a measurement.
{"formula": "CdGaBrCl4", "space_group": "C2/m", "property": "effective masses", "method": {"name": "r²SCAN+rVV10 without spin–orbit coupling or phonons, as the bare bands' conductivity masses, averaged over each edge's carriers at 300 K", "program": "The DFT code and BoltzTraP2 26.3.1", "known_error": "In our tests against HSE06 with spin–orbit coupling, r²SCAN's mean masses were 8% off for the electrons of 12 semiconductors and 13% off for the holes of nine, which were mostly too light."}, "notes": ["A carrier's mass is the harmonic mean over directions.", "The distance to the next band is the least at one k-point, among the states within 0.1 eV of the edge.", "Values are capped at 50 mₑ. A heavier mass is only rough, and the interpolation's noise can make it far too light.", "Coordinates of k are in the reciprocal axes of the conventional cell.", "The remaining notes are on the crystal's structure and ground state.", "The gap of a halide in r²SCAN+rVV10 is typically 25 to 35% too narrow, by our tests."], "values": {"electron_mass_mₑ": 0.54, "electron_masses_by_direction_mₑ": {"along b": 0.41, "at 2° from a": 0.48, "at 2° from the normal to the ab plane": 0.99}, "electron_density_of_states_mass_mₑ": 0.56, "effective_density_of_conduction_states_at_300_K_per_cm3": 1e+19, "conduction_bottom_at": "Γ", "distance_to_the_next_conduction_band_eV": 0.62, "hole_mass_mₑ": 2.1, "hole_masses_by_direction_mₑ": {"along b": 0.79, "along a": 6.1, "normal to the ab plane": "over 50"}, "hole_density_of_states_mass_mₑ": 4.5, "effective_density_of_valence_states_at_300_K_per_cm3": 2.4e+20, "valence_top_at": "zone-boundary point k = (1, 0, 0)", "distance_to_the_next_valence_band_eV": 0.04}, "structure": {"cell": {"a": 14.489, "b": 7.182, "c": 9.155, "beta": 94.97}, "sites": [["Cd", "4i", 0.1052, 0, 0.0966], ["Ga", "4i", 0.3615, 0, 0.7192], ["Br", "4i", 0.0597, 0, 0.8131], ["Cl", "4i", 0.3287, 0, 0.4892], ["Cl", "4i", 0.5027, 0, 0.8051], ["Cl", "8j", 0.2138, 0.2606, 0.1812]], "relaxed_in": "r²SCAN+rVV10", "starting_structure": "a calculated one from the Alexandria database"}, "ground_state": {"method": "r²SCAN+rVV10", "program": "dft", "energy_above_hull_meV_per_atom": 94, "magnetic_order": "none"}, "notes_on_the_results": {"notes": ["Holes, whose edge lies at the zone-boundary point k = (1, 0, 0): 0.79 mₑ along b, 6.06 along a and 1800 normal to the ab plane, with a harmonic mean of 2.09. Their density-of-states mass, with all bands and valleys, is 4.47 mₑ. At the edge's own wavevector, the next band lies 0.15 eV lower. Among the states within 0.1 eV of the edge, that vertical distance falls to about 0.04 eV."]}, "run_times": {"this_property": ["r²SCAN+rVV10 single point with band energies, 5 runs (14 atoms, 24 k-points): from 9 s (bands at 37 k-points) to 45 s (bands at 320 k-points) on 16 vCPUs (Intel Xeon), summing to 2.5 min.", "BoltzTraP2, band interpolation and Boltzmann transport (14 atoms, 4 bands, 493 irreducible k-points): 4 s on 4 vCPUs (AMD EPYC).", "Together these used 40 vCPU-minutes."]}}